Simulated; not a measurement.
{"formula": "TiGeSi", "space_group": "C2/c", "property": "shifts of the vibrations at Γ with pressure", "method": {"name": "harmonic modes at Γ, from force constants by perturbation theory in r²SCAN, in cells with 2% less and more volume, with the shape and atoms relaxed", "program": "The DFT code, with our own scripts for the modes and their slopes", "known_error": "In our only test on a metal, Sb, the slope was nearly twice the measured one, while in 14 insulators without moments, half of 62 measured slopes, all under 10 cm⁻¹ per GPa, were met within 0.4."}, "notes": ["A Grüneisen parameter is −d ln ν/d ln V, and a slope is that times the frequency over the bulk modulus, both at zero pressure and 0 K.", "In our tests, two codes' Grüneisen parameters differed by up to 0.15 for lines above 170 cm⁻¹, and mostly by up to 0.4 for those from 90 to 150, and none under 90 was compared. For a line near 90 cm⁻¹ that pressure softens fast, they were −5.9 and −4.4.", "The cell's angles change too, so the axes' changes needn't add up to the volume's.", "The k-points can move a metal's low modes far: in our tests a denser mesh raised one by half in one metal, and made a large imaginary one real in another."], "caution": "Some of these results are doubtful; see the notes after them.", "values": {"highest_mode_slope_cm-1_per_GPa": 4.7, "highest_mode_gruneisen_parameter": 1.63, "least_gruneisen_parameter_of_modes_from_50_cm-1": 1.4, "modes": [{"frequency_cm-1": 136, "symmetry": "Bu", "allowed_in": "infrared", "gruneisen_parameter": 1.7, "slope_cm-1_per_GPa": 1.8, "kinetic_energy_and_motion": "Ge 46%, Ti 31%, Si 23%"}, {"frequency_cm-1": 140, "symmetry": "Ag", "allowed_in": "Raman", "gruneisen_parameter": 1.4, "slope_cm-1_per_GPa": 1.5, "kinetic_energy_and_motion": "Ge 90%"}, {"frequency_cm-1": 151, "symmetry": "Bg", "allowed_in": "Raman", "gruneisen_parameter": 1.4, "slope_cm-1_per_GPa": 1.6, "kinetic_energy_and_motion": "Ge 81%, Ti 18%"}, {"frequency_cm-1": 200, "symmetry": "Bu", "allowed_in": "infrared", "gruneisen_parameter": 1.74, "slope_cm-1_per_GPa": 2.6, "kinetic_energy_and_motion": "Si 73%, Ge 23%"}, {"frequency_cm-1": 208, "symmetry": "Bg", "allowed_in": "Raman", "gruneisen_parameter": 1.42, "slope_cm-1_per_GPa": 2.2, "kinetic_energy_and_motion": "Ge 70%, Ti 21%"}, {"frequency_cm-1": 220, "symmetry": "Ag", "allowed_in": "Raman", "gruneisen_parameter": 1.92, "slope_cm-1_per_GPa": 3.2, "kinetic_energy_and_motion": "Si 59%, Ti 35%"}, {"frequency_cm-1": 229, "symmetry": "Au", "allowed_in": "infrared", "gruneisen_parameter": 1.79, "slope_cm-1_per_GPa": 3.1, "kinetic_energy_and_motion": "Ge 51%, Ti 35%; stretches Ti–Ge"}, {"frequency_cm-1": 230, "symmetry": "Ag", "allowed_in": "Raman", "gruneisen_parameter": 2.71, "slope_cm-1_per_GPa": 4.7, "kinetic_energy_and_motion": "Ti 57%, Si 40%"}, {"frequency_cm-1": 231, "symmetry": "Bg", "allowed_in": "Raman", "gruneisen_parameter": 1.6, "slope_cm-1_per_GPa": 2.8, "kinetic_energy_and_motion": "Ti 61%, Si 31%"}, {"frequency_cm-1": 278, "symmetry": "Au", "allowed_in": "infrared", "gruneisen_parameter": 1.96, "slope_cm-1_per_GPa": 4.1, "kinetic_energy_and_motion": "Si 67%, Ti 32%"}, {"frequency_cm-1": 286, "symmetry": "Bg", "allowed_in": "Raman", "gruneisen_parameter": 1.74, "slope_cm-1_per_GPa": 3.8, "kinetic_energy_and_motion": "Si 69%, Ge 18%; stretches Si–Si and Ti–Ge"}, {"frequency_cm-1": 305, "symmetry": "Bu", "allowed_in": "infrared", "gruneisen_parameter": 1.6, "slope_cm-1_per_GPa": 3.7, "kinetic_energy_and_motion": "Ti 60%, Ge 30%; stretches Ti–Ge"}, {"frequency_cm-1": 327, "symmetry": "Bg", "allowed_in": "Raman", "gruneisen_parameter": 1.69, "slope_cm-1_per_GPa": 4.2, "kinetic_energy_and_motion": "Ti 57%, Si 25%, Ge 17%; stretches Ti–Ge"}, {"frequency_cm-1": 363, "symmetry": "Bu", "allowed_in": "infrared", "gruneisen_parameter": 1.57, "slope_cm-1_per_GPa": 4.3, "kinetic_energy_and_motion": "Si 57%, Ti 41%"}, {"frequency_cm-1": 380, "symmetry": "Bg", "allowed_in": "Raman", "gruneisen_parameter": 1.63, "slope_cm-1_per_GPa": 4.7, "kinetic_energy_and_motion": "Si 65%, Ti 30%; stretches Si–Si"}], "bulk_modulus_GPa": 132, "percent_change_of_axes_for_1_percent_of_volume": {"a": 0.35, "b": 0.42, "c": 0.25}}, "structure": {"cell": {"a": 4.901, "b": 8.438, "c": 4.963, "beta": 119.43}, "sites": [["Ti", "4e", 0, 0.1237, 0.25], ["Ge", "4e", 0, 0.7927, 0.25], ["Si", "4e", 0, 0.4634, 0.25]], "relaxed_in": "r²SCAN", "starting_structure": "an ordered model of a disordered alloy, made by putting other elements into a structure from the Materials Project or the Crystallography Open Database and relaxing it with the learned potential PET-OMat"}, "ground_state": {"method": "r²SCAN", "program": "dft", "energy_above_hull_meV_per_atom": 96, "magnetic_order": "none"}, "notes_on_the_results": {"notes": ["If it's really a metal, free electrons largely hide the infrared lines.", "A separate calculation of its harmonic spectrum, by frozen waves, found no imaginary mode at its own wavevectors.", "The remaining notes are on the crystal's structure and ground state.", "Another structure of this formula, one from Alexandria in space group Cmcm, lies 40 meV per atom below the crystal."]}, "run_times": {"this_property": ["r²SCAN relaxation in a fixed cell, 7 runs (6 atoms, 10×10×10 k-mesh): from 8 s (2 steps) to 19 s (4 steps) on 16 vCPUs (AMD EPYC), summing to 98 s.", "r²SCAN DFPT Γ-point phonons with their ground state, 3 runs (6 atoms, 10×10×10 k-mesh): 4.7 to 5.3 min each on 16 vCPUs (AMD EPYC), summing to 15 min.", "Together these used 4.5 vCPU-hours."]}}